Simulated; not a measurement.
{"formula": "Ti5Ge0.75Ga2.25", "space_group": "P6_3/mcm", "property": "random alloy", "of": {"alloy": "Ti5(Ge1-xGax)3", "x": 0.75}, "method": {"name": "r²SCAN on a special quasirandom cell of 64 atoms, at 0 K and without the entropy of mixing", "program": "The DFT code, and icet 4.0 for the arrangement", "known_error": "We have no test on such alloys, and in our tests on eight alloys of two metals, the mixing energy missed the measured or fitted one by 17 meV per atom on average, and by 48 in Cu–Au."}, "notes": ["In our tests on metals, r²SCAN made strong magnets' moments 14% too large on average, and gave moments to many that have no magnetic order, which can also shift a mixing energy.", "The distances are means over each shared site's 11 nearest atoms.", "The formation energy is relative to ω-Ti (lower in r²SCAN than its usual form), α-Ga and diamond Ge."], "caution": "Some of these results are doubtful; see the notes after them.", "structure": {"cell": {"a": 7.562, "c": 5.276}, "sites": [["Ti", "4d", "1/3", "2/3", 0], ["Ti", "6g", 0.2422, 0, 0.25], [{"Ge": 0.25, "Ga": 0.75}, "6g", 0.6081, 0, 0.25]], "relaxed_in": "r²SCAN", "starting_structure": "one between the relaxed Ti5Ge3 and Ti5Ga3, both begun in the structure of Ti5Ge3, which is a measured one from the Crystallography Open Database"}, "values": {"mixing_energy_meV_per_atom": -7.6, "interaction_parameter_eV_per_shared_site": -0.108, "formation_energy_eV_per_atom": -0.556, "net_spin_moment_μB_per_atom": 0.14, "mean_sizes_of_spin_moments_in_atomic_spheres_μB": {"Ti": 0.19}, "density_g_per_cm3": 5.73, "volume_Å3_per_atom": 16.33, "volume_above_vegards_law_percent": -0.1, "mean_nearest_neighbour_distances_Å": {"Ti–Ge": 2.7, "Ti–Ga": 2.71, "Ge–Ge": 3.16, "Ge–Ga": 3.12, "Ga–Ga": 3.08}}, "ground_state": {"method": "r²SCAN", "program": "dft", "energy_above_hull_meV_per_atom": 12}, "notes_on_the_results": {"notes": ["Those differ slightly, which adds to the error of any difference between the runs, and can by itself fail a check.", "Among measured and predicted phases the hull is of Ti5Ga3 (I4/mcm) and Ti5Ge3 (P6_3/mcm), and lies 20 meV per atom below the end members in this structure, from which the mixing energy is taken.", "The mixing energy takes the end members on the cell's own k-points, and would be −7.6 meV per atom with them on their usual meshes. In our tests on small cells of metals, the k-points left errors of up to 4 meV per atom in the mixing energy.", "The cell's spins were started in the ferromagnetic order that was found for Ti5Ga3. No other start was tried, so a lower state may exist, and a real alloy's spins may be disordered. The mixing energy is taken from each end member's own lowest state, which for Ti5Ge3 has no moments.", "The structure is the supercell's average, in Ti5Ge3's symmetry, and the atoms lie up to 0.05 Å from its sites. A learned potential took the relaxation's first steps, and DFT finished it."]}, "run_times": {"this_property": ["r²SCAN single point, 10 runs (16 atoms): from 8 s (175 k-points, light settings) to 38 s (175 k-points, spin-polarised, light settings) on 4 vCPUs (AMD EPYC), summing to 3.4 min.", "r²SCAN single point, 3 runs (spin-polarised, light settings): from 9 s (16 atoms, 175 k-points) to 50 s (32 atoms, 100 k-points) on 16 vCPUs (AMD EPYC), summing to 96 s.", "r²SCAN relaxation (16 atoms, 175 k-points, 5 steps): 8 s on 16 vCPUs (AMD EPYC).", "r²SCAN single point with band energies (16 atoms, 216 k-points, bands at 104 k-points): 13 s on 16 vCPUs (AMD EPYC).", "The learned potential PET-MAD, first guess at the structure, which DFT may not use (16 atoms): 7 s on 4 vCPUs (AMD EPYC).", "r²SCAN single point, 5 runs (16 atoms): from 23 s (175 k-points, light settings) to 1.7 min (175 k-points, spin-polarised, light settings) on 4 vCPUs (Intel Xeon), summing to 3.7 min.", "r²SCAN single point, 14 runs: from 10 s (16 atoms, 252 k-points, spin-polarised, light settings) to 21 min (64 atoms, 112 k-points, spin-polarised) on 16 vCPUs, summing to 40 min.", "r²SCAN relaxation, 4 runs (spin-polarised): from 24 s (16 atoms, 175 k-points, 4 steps) to 14 min (64 atoms, 48 k-points, 4 steps) on 16 vCPUs (Intel Xeon), summing to 22 min.", "r²SCAN single point, 4 runs (spin-polarised, light settings): from 48 s (16 atoms, 175 k-points) to 3.8 min (32 atoms, 144 k-points) on 16 vCPUs (Intel Xeon), summing to 10 min.", "r²SCAN single point (16 atoms, 175 k-points, spin-polarised, light settings): 3.5 min on 4 vCPUs (Intel Xeon).", "r²SCAN single point with band energies (16 atoms, 480 k-points, bands at 104 k-points, spin-polarised): 37 s on 16 vCPUs (Intel Xeon).", "The learned potential PET-OMat, relaxations of the shaken end members, with the choice of their supercell (64 atoms): 15 s on 4 vCPUs (AMD EPYC).", "icet and the learned potential PET-OMat, search for a special quasirandom structure, and its relaxation to start DFT from (64 atoms): 16 s on 4 vCPUs (AMD EPYC).", "Together these used 21 vCPU-hours.", "Its runs, timed or not, include those on its pure end members."]}}